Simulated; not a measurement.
{"formula": "Nb3Pb", "space_group": "Pm-3n", "property": "relaxed structure and ground state", "method": {"name": "PBE", "program": "dft", "in_general": "The crystal is relaxed with density functional theory in a plane-wave PAW code, using PBE, a GGA functional, with spin. DFT starts from a learned potential's guess (PET-MAD or PET-OMat) where that lies near the starting structure, and from the starting structure too where the guess goes far. A few collinear magnetic orders are tried wherever a moment survives, and the relaxation keeps the starting symmetry unless such an order lowers it. All this is at 0 K, for perfectly ordered crystals, without zero-point energy, spin–orbit coupling, a Hubbard U or long-range dispersion forces."}, "structure": {"cell": {"a": 5.371}, "sites": [["Nb", "6c", 0.25, 0, 0.5], ["Pb", "2a", 0, 0, 0]], "relaxed_in": "PBE", "starting_structure": "a measured one from the Crystallography Open Database", "before_relaxation": {"space_group": "Pm-3n", "cell": {"a": 5.27}, "sites": [["Nb", "6c", 0.25, 0, 0.5], ["Pb", "2a", 0, 0, 0]]}}, "values": {"volume_Å3_per_atom": 19.37, "density_g_per_cm3": 10.41, "formation_energy_eV_per_atom": 0.116, "band_gap_eV": 0.0, "magnetic_order": "none"}, "measured": ["Measured at an unlisted temperature: a = 5.270 Å (Monatshefte für Chemie 94, 473, 1963; COD 1523834). The relaxed volume is 5.9% larger."], "notes_on_the_results": {"notes": ["Relaxed Nb₃Pb: space group Pm-3n, 8 atoms in the primitive cell, 19.37 Å³ per atom, 10.41 g/cm³", "Neighbours: Nb has 10 Nb (2 at 2.69 and 8 at 3.29 Å) and 4 Pb at 3.00 Å. Pb has 12 Nb at 3.00 Å [icosahedron].", "Formation energy: 0.116 eV per atom, from bcc Nb (space group Im-3m) and fcc Pb (space group Fm-3m).", "Magnetism: no moments. No lower state came from starting with parallel or opposed spins.", "Band gap (PBE): none, so it is a metal. The density of states at the Fermi level, averaged over about 0.1 eV, is 1.80 per eV per atom."]}, "run_times": {"this_calculation": ["PBE single point, 11 runs: from 4 s (8 atoms, 256 k-points, light settings) to 56 s (16 atoms, 128 k-points, spin-polarised, light settings) on 4 vCPUs, summing to 3.7 min.", "PBE relaxation (8 atoms, 256 k-points, 5 steps): 18 s on 4 vCPUs (Intel Xeon).", "PBE single point with band energies, 2 runs (8 atoms, 500 k-points, bands at 68 k-points): 25 to 28 s each on 4 vCPUs (Intel Xeon).", "Together these used 20 vCPU-minutes."]}}